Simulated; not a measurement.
{"formula": "BaHgS2", "space_group": "Pmc2_1", "property": "the gap's shift by zero-point motion and by warming, and its slope", "method": {"name": "the gap with temperature, starting from the crystal as relaxed in r²SCAN+rVV10", "program": "VASP 6.6.1; our DFT code; the learned potential PET-OMAD; the learned potential PET-MAD", "settings": {"functional": "r2SCAN"}, "run_in": "r²SCAN", "by_quantity": ["band gap: r²SCAN+rVV10's gap plus its shift to 300 K, by r²SCAN's harmonic phonons, and in part a learned potential's expansion of a structure that it relaxed and DFT didn't", "slope of the gap with temperature, zero-point shift of the gap: r²SCAN's harmonic phonons, and in part a learned potential's expansion of a structure that it relaxed and DFT didn't"], "in_general": "Second-order perturbation theory (Allen, Heine and Cardona, non-adiabatic) shifts the ground state's band edges by PBEsol's or r²SCAN's harmonic phonons, corrected for long polar waves. Thermal expansion comes from a learned potential, which relaxes the crystal itself, and its effect from the ground state's method. Anharmonicity, spin–orbit coupling and excitons are omitted. PBE's zero-point shifts mostly lie within 25% of measured ones (Miglio and others, 2020), and slopes are usually too gentle. A run that names no functional takes r²SCAN where the tool allows that for the crystal, and otherwise PBEsol. In our tests on 15 crystals, r²SCAN's zero-point shifts were 40% over measured ones at the median. PBEsol's shifts are ABINIT's or Quantum ESPRESSO 7.5's, with our own pseudopotentials. r²SCAN's are VASP's, from displaced supercells. Our scripts join the sums and work out α, the expansion, supercells' force constants and, outside ABINIT, the longest waves."}, "structure": {"cell": {"a": 4.218, "b": 14.363, "c": 7.337}, "sites": [["Ba", "2a", 0, 0.1015, 0], ["Ba", "2a", 0, 0.3911, 0.3221], ["Hg", "2b", 0.5, 0.142, 0.5035], ["Hg", "2b", 0.5, 0.3523, 0.8395], ["S", "2a", 0, 0.2234, 0.6155], ["S", "2b", 0.5, 0.0159, 0.2745], ["S", "2b", 0.5, 0.262, 0.1067], ["S", "2b", 0.5, 0.4688, 0.6142]], "relaxed_in": "r²SCAN+rVV10", "starting_structure": "a measured one from the Crystallography Open Database"}, "values": {"zero-point_shift_of_the_gap_with_r²SCAN's_phonons_in_meV": -170, "shift_of_the_gap_at_300_K_from_the_static_crystal's_with_r²SCAN's_phonons_in_meV": -325, "change_of_the_gap_with_temperature_near_300_K_with_r²SCAN's_phonons_in_meV/K": -0.728, "change_of_the_gap_with_temperature_near_300_K_at_a_fixed_lattice_with_r²SCAN's_phonons_in_meV/K": -0.793, "zero-point_shift_of_the_gap_at_a_fixed_lattice_with_r²SCAN's_phonons_in_meV": -167, "shift_of_the_gap_at_300_K_at_a_fixed_lattice_with_r²SCAN's_phonons_in_meV": -346, "band_gap_at_300_K_with_r²SCAN's_phonons_in_eV": 1.12, "Fröhlich_coupling_α_of_the_more_strongly_coupled_carrier_with_r²SCAN's_phonons": 2.8}, "notes_on_the_results": {"notes": ["The gap with temperature, by the non-adiabatic theory of Allen, Heine and Cardona in VASP, with r²SCAN's electrons and harmonic phonons in the ground state's own cell. Between the ground state's band edges this calculation has a gap of 1.46 eV.", "At a fixed lattice, zero-point motion moves the valence edge (at a point near k = (0.05, 0, 0)) by +109 meV and the conduction edge (at the zone-boundary point k = (0, 0.5, 0)) by −58, and so the gap by −167. At 300 K these are +215, −131 and −346 meV.", "For comparison, the long-range field of polar phonons alone would bind a hole by 68 meV (α = 2.8, with ⟨√m⟩² = 1.4 electron masses), and an electron by 35 meV (α = 1.4, with ⟨√m⟩² = 0.4 electron masses). That is Fröhlich's αħω, with ε∞ = 6.1, ε₀ = 14.3 and a mean polar phonon of 24 meV. The Born charges and ε∞ are by perturbation theory in our DFT code, with r²SCAN.", "The phonons' mean energy is 18 meV. The atoms' root mean square displacements along one axis at 0 and 300 K are, in pm: S 5.6 and 11.6; Ba 4.1 and 10.9; Hg 4.3 and 14.3.", "The thermal expansion is by the quasi-harmonic approximation to first order, in the learned potential PET-OMAD, on a structure that the potential relaxed and DFT didn't. Put on the ground state's own cell, it changes the volume by +0.48% at 0 K and +1.66% at 300 K, by which temperature it has changed a by +0.19%, b by +0.84% and c by +0.62%. In r²SCAN+rVV10 that moves the gap by −3 and +21 meV, with a slope of +0.065 meV/K near 300 K. A second learned potential, PET-MAD, gives its own expansion, likewise of a structure that it relaxed, by which the gap in r²SCAN+rVV10 moves by −3 and −2 meV, with a slope of −0.007 meV/K. Such potentials' expansions are typically 10 to 20% off measurement, and they often err on which axis expands more.", "In all, the gap lies −170 meV from the static crystal's at 0 K, and −325 meV at 300 K. Near 300 K it changes by −0.728 meV/K: −0.793 by vibrations and +0.065 by expansion. With r²SCAN+rVV10's static gap of 1.44 eV, that leaves 1.12 eV at 300 K.", "The phonons were calculated in one supercell, of 64 atoms and with one wave vector for its electrons, and interpolated to a mesh of 18×6×10, with a correction for longer polar waves. Halving that mesh moves the shifts at 0 and 300 K by 22 and 2 meV, and the slope by 0.11 meV/K. The sum's broadening, of 20 meV, makes the polar phonons' part of the slope a tenth or two too steep. The interpolation has the atoms' dipoles but not their quadrupoles, which overstates the piezoelectric coupling to sound, and can steepen the gap's fall by a few hundredths of a meV/K. The valence edge's shift was taken 0.07 Å⁻¹ from it, at the nearest point that the sums' meshes hold, which makes it less sure. The conduction edge's shift was taken 0.07 Å⁻¹ from it, at the nearest point that the sums' meshes hold, which makes it less sure. Spin–orbit coupling is left out, which with Hg can change an edge and its shift."], "on_the_method": {"caveats": ["A second learned potential, PET-MAD, gives its own expansion, likewise of a structure that it relaxed, by which the gap in r²SCAN+rVV10 moves by −3 and −2 meV, with a slope of −0.007 meV/K. Such potentials' expansions are typically 10 to 20% off measurement, and they often err on which axis expands more."]}}, "run_times": {"this_calculation": ["Our DFT code, r²SCAN single point (16 atoms, 60 k-points): 26 s on 4 vCPUs (AMD EPYC).", "Our DFT code, r²SCAN DFPT permittivity and Born charges with their ground state (16 atoms, 60 k-points, further k-points of its own for the field's response): 55 s on 16 vCPUs (AMD EPYC).", "The learned potential PET-OMAD, relaxation, and quasi-harmonic phonons in supercells (16-atom unit cell): 2.2 min on 4 vCPUs (AMD EPYC).", "Our DFT code, r²SCAN+rVV10 single point, 5 runs (16 atoms, 84 k-points): 31 to 38 s each on 4 vCPUs (AMD EPYC), summing to 2.9 min.", "Our DFT code, r²SCAN+rVV10 single point, 2 runs (16 atoms, 84 k-points): 8 to 13 s each on 16 vCPUs.", "Our DFT code, r²SCAN+rVV10 single point with band energies, 7 runs (16 atoms, 24 k-points, bands at 35 k-points): 9 to 27 s each on 16 vCPUs, summing to 1.7 min.", "Our DFT code, r²SCAN+rVV10 single point with band energies (16 atoms, 24 k-points, bands at 1 k-point): 12 s on 4 vCPUs (AMD EPYC).", "The learned potential PET-MAD, relaxation, and quasi-harmonic phonons in supercells (16-atom unit cell): 2.9 min on 4 vCPUs (AMD EPYC)."]}}